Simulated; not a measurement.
{"formula": "Mn6AlGe", "space_group": "Pm-3", "property": "magnetic moments under pressure", "method": {"name": "r²SCAN, from cells of slightly less and more volume with the shape and atoms relaxed, at 0 K", "program": "dft", "known_error": "In our tests of r²SCAN on three strongly magnetic metals, the net moment's fall with pressure was within 12% of the measured one in two of them, but three times too small in YFe₂, and in 29 crystals whose d ln m/d ln V was 1 or more, another meta-GGA found no magnetic order in half, and typically differed by a factor of two in the rest."}, "notes": ["r²SCAN can give V, Cr or Mn moments that are too large, or that the real metal lacks, and may then make it far too soft. In one test, on ten metals in which a third or more of the atoms were of those elements and had at least 1 μB, three bulk moduli were 24 to 43% below the measured ones, and the rest within 18%.", "The remaining notes are on the crystal's structure and ground state.", "r²SCAN can give a metal moments that are too large, or that the real one lacks, and can choose the wrong order.", "r²SCAN's large moments on Mn made several metals' volumes over 5% too large in our tests."], "caution": "The crystal's structure or ground state is in some doubt; see the notes after the results.", "values": {"log_moment_slope_with_log_volume": 0.92, "hydrostatic_bulk_modulus_GPa": 73.5}, "structure": {"cell": {"a": 4.842}, "sites": [["Mn", "6f", 0.2583, 0, 0.5], ["Al", "1a", 0, 0, 0], ["Ge", "1b", 0.5, 0.5, 0.5]], "relaxed_in": "r²SCAN", "starting_structure": "a guess, made by putting other elements into another crystal's structure, and relaxing or resizing it with learned potentials"}, "ground_state": {"method": "r²SCAN", "program": "dft", "energy_above_hull_meV_per_atom": 74, "magnetic_order": "antiferromagnetic"}, "notes_on_the_results": {"notes": ["With 2% less and more volume (steps of 0.02 in ln V), and the shape and atoms relaxed, in the same magnetic order, the pressure changes by +1.51 and −1.43 GPa, which is a bulk modulus of 73.5 GPa.", "The integral of the spin density's size, which is 2.75 μB per atom, changes by −1.89% when squeezed and by +1.78% when stretched, so d ln m/d ln V is 0.92.", "The remaining notes are on the crystal's structure and ground state.", "Another structure of this formula, one built by analogy with a form of Ni₆AlGe, in space group P4/mmm, lies 41 meV per atom below the crystal.", "In its magnetic order, a distortion strains the crystal by up to 0.6% and shifts atoms by up to 0.02 Å, which is averaged out in the structure that is given."]}, "run_times": {"this_property": ["r²SCAN relaxation in a fixed cell, 5 runs (16 atoms, 432 k-points, spin-polarised): from 27 s (3 steps) to 63 s (4 steps) on 16 vCPUs, summing to 3.2 min."]}}